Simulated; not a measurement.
{"formula": "CoNi8", "space_group": "I4/mmm", "property": "magnetic ground state among collinear orders", "method": {"name": "r²SCAN", "program": "dft", "known_error": "On metals of V to Ni other than oxides and halides in our tests, it told rightly whether a magnet has a net moment or is an antiferromagnet in 82 of 96, made strong magnets' net moments 14% too large on average, and gave moments to 13 of 22 that have no magnetic order. Its competing phases and elements may have used any of our builds. Put on one zero, their energies agreed within 0.13 meV per atom in nine of ten, but about one magnetic run in fifty ended in another state."}, "notes": ["The moments are spins alone, and a site's is that within a sphere whose radius is about 0.4 of its atom's shortest bond.", "A label such as Ni1 counts that element's sites, in the structure's order.", "Moments that are too large can reverse the polarisation's sign, as they do in iron.", "r²SCAN puts the magnetic metals Cr, Fe and Co too low in energy beside many of their compounds, so one that has been made can seem unstable, most of all where that element is among its competing phases.", "In our tests r²SCAN made most magnetic metals' net moments too large, a few by over half. A weak moment can be several times too large, and even a large one may not be real."], "caution": "Some of these results are doubtful; see the notes after them.", "structure": {"cell": {"a": 8.771, "c": 2.498}, "sites": [["Co", "2a", 0, 0, 0], ["Ni", "8h", 0.3338, 0.3338, 0], ["Ni", "8i", 0.3336, 0, 0]], "relaxed_in": "r²SCAN", "starting_structure": "a calculated one from the Alexandria database"}, "values": {"magnetic_order": "ferromagnetic", "kind_of_order_is_decided_in_this_method": true, "net_moment_μB_per_formula_unit": 7.55, "magnetisation_T": 0.92, "site_moments_μB": {"Co": 2.09, "Ni1": 0.76, "Ni2": 0.76}, "spin_polarisation_at_fermi_level_percent": -71, "list_of_orders": [{"order": "parallel spins", "energy_meV_per_magnetic_atom": 0}, {"order": "spins opposed in none of the Co–Ni1 pairs at 2.41 Å, 1/4 of the Ni2–Ni2 pairs at 2.41 Å and none of the Co–Ni2 pairs at 2.93 Å", "energy_meV_per_magnetic_atom": 14.6}, {"order": "spins opposed in none of the Co–Ni1 pairs at 2.41 Å, half of the Ni2–Ni2 pairs at 2.41 Å and none of the Co–Ni2 pairs at 2.93 Å", "energy_meV_per_magnetic_atom": 27}, {"order": "spins opposed in all of the Co–Ni1 pairs at 2.41 Å, none of the Ni2–Ni2 pairs at 2.41 Å and all of the Co–Ni2 pairs at 2.93 Å", "energy_meV_per_magnetic_atom": 64}]}, "ground_state": {"method": "r²SCAN", "program": "dft", "energy_above_hull_meV_per_atom": 95}, "notes_on_the_results": {"notes": ["By their coarse meshes of k-points, the list's energies can be several meV off.", "The polarisation is averaged over about 0.1 eV, and is negative since it favours the minority spin.", "The crystal lies 95 meV per atom above another structure of this formula, one from Alexandria in space group I4/mmm too but with its atoms arranged differently.", "This is the lowest state found from nine collinear starts. The list's distances and energies, per Co or Ni atom, are from rougher runs with fewer k-points, on the structure relaxed from parallel spins. With the two compared states relaxed and with the full k-points, the best other state of this shape (spins opposed in none of the Co–Ni1 pairs at 2.41 Å, half of Ni2–Ni2 at 2.41 Å and none of Co–Ni2 at 2.93 Å) lies 26 meV per Co or Ni atom higher. One opposed order ends in a cell of another shape, which differs from this one by a strain of up to 18%, and lies 22 meV per Co or Ni atom above this state. That isn't a coupling of the spins. An order that turns over less often, as with two layers up and two down, or unevenly, as with one spin in four, lies closer to parallel spins, at +14.6 meV per Co or Ni atom in the rougher runs, but isn't counted as the best other state. The list leaves out further states, from +42 up."]}}